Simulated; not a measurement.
{"reaction": "Ba(OtBu)2 → Ba(OtBu) + OtBu", "what": "Loss of OtBu from bis(tert-butoxo)barium as a radical, in the gas", "ligands": {"OtBu": "tert-butoxo"}, "about": "Each species is calculated as one uncharged molecule in vacuum, in its lowest form found, whatever its form in a real solid, liquid or vapour. Molecules are chosen to fill series, and some have never been made.", "series": ["Loss of OtBu from M(OtBu)2 as a radical, in the gas", "Loss of X from BaX2 as a radical, in the gas"], "method": {"program": "The DFT code, in Gaussian basis sets, with all electrons and scalar relativity (X2C).", "structures": "Shapes, conformers and spins were searched with the learned potential OrbMol-v2. The lowest few of each spin were then relaxed in PBE0-D3(BJ), which also gave the harmonic vibrations. That used x2c-TZVPPall on C and H, and the energies' basis on other atoms.", "energies": "Single points on those structures, each with a search for lower electronic states, in x2c-TZVPPall (quadruple zeta from K on) with added diffuse functions, and with no counterpoise correction. Open shells are unrestricted, and so is a singlet where that lowers it. Each species has the spin that is lowest in ωB97M-V, which is the main method. ωB97M(2) is a double hybrid.", "CCSD(T)": "On restricted Hartree–Fock orbitals, in x2c-TZVPPall, plus MP2's change on going to x2c-QZVPPall with added diffuse functions. Hf to Hg instead have cc-pwCVTZ-PP and cc-pwCVQZ-PP, with core potentials. The valence is correlated, with any shells just under it, and the rest is frozen. It isn't extrapolated to a complete basis.", "thermal_terms": "An ideal gas at 1 bar, of rigid rotors with PBE0-D3(BJ)'s unscaled harmonic vibrations. The entropy of modes under about 100 cm⁻¹ is damped by Grimme's formula. Only one conformer counts, so entropies and free energies of floppy molecules are rough. All the methods share these terms, and the spin–orbit shift.", "charges_and_bond_orders": "Intrinsic charges and spin populations come from the DFT code's own form of intrinsic atomic orbitals, and bond orders are Wiberg–Mayer indices in similar orbitals.", "spin_orbit_coupling": "Its shift is that of self-consistent two-component PBE0, in a triple-zeta basis with spin–orbit core potentials on heavy atoms. A light degenerate radical has its first-order lowering instead, and a free F, Cl or Br atom has its hydride's shift plus that lowering (an atom's from the DFT code's built-in PBE atom)."}, "check_against_measurements": "This reaction counts as unchecked, as the check had too few cases like it. On 36 measured main-group bond enthalpies (nearly all to H, halogens or alkyls, and none of them to Ga or In), ωB97M-V is off by a mean of 10 kJ/mol (3.1%), and passes the marks that were set beforehand.", "check_of_the_search": "Of 139 random reactions that were searched again, with 2.5 times the effort and other random starts, 0 of 263 species and 2 of 32 saddles came out over 4 kJ/mol lower. The largest fall in a barrier was 41 kJ/mol (13%). The reaction enthalpies moved by a mean of 0.1 kJ/mol (0.04%). That leaves out 1 whose repeat hadn't ended.", "products_less_reactants": {"enthalpy_at_298_K_kJ_per_mol": {"ωB97M-V": 399.1, "PBE0-D3(BJ)": 374.0, "r²SCAN-D4": 377.3, "ωB97M(2)": 389.1, "CCSD(T)": 393.9}, "agreement": "The 5 values agree on its sign. They span 25 kJ/mol, or 6% of ωB97M-V's.", "its_parts_kJ_per_mol": {"ωB97M-V electronic energy": 404.8, "spin–orbit shift": -0.5, "PBE0-D3(BJ) zero-point energy": -3.8, "heating to 298 K": -1.4}, "PBE0-D3(BJ)_entropy_at_298_K_J_per_mol_K": 146, "ωB97M-V_Gibbs_energy_at_1_bar_kJ_per_mol": {"298 K": 355, "500 K": 322, "700 K": 288}, "D3(BJ)_dispersion's_part_of_PBE0's_value_kJ_per_mol": 6.2}, "the_broken_bond_in_PBE0-D3(BJ)": {"ligand": "OtBu", "distances_Å": {"Ba–O": 2.252}, "bond_order": 0.34, "relaxed_force_constant_N_per_m": 175, "ligand's_intrinsic_charge_e": -0.97, "ligand's_Bader_charge_e": -0.79, "electronic_energy_to_part_the_unrelaxed_fragments_kJ_per_mol": 389, "their_relaxation_afterwards_kJ_per_mol": {"the rest": -4, "the ligand": -6}}, "ceilings_on_the_rate": {"method": "A rough ceiling, as no path was searched: the equilibrium constant, times the rate at which the two products would rejoin if every collision of hard spheres 5 Å across did so, and at most kT/h. A barrier to rejoining, a change of spin or the need to line up makes the real rate lower, perhaps by powers of ten. It's the forward rate alone, in the high-pressure limit, so a small molecule at a reactor's pressure can be far slower, and a surface far faster. The rates aren't checked against measurements, and an error of 10 kJ/mol changes one 8-fold at 300 °C. The methods share their entropies, whose error can be tenfold too, and isn't in the spread.", "200 °C": {"log10_of_the_rate_per_s": {"ωB97M-V": -26.3, "PBE0-D3(BJ)": -23.5, "r²SCAN-D4": -23.9, "ωB97M(2)": -25.2, "CCSD(T)": -25.7}, "spread_across_methods_in_powers_of_ten": 2.8, "in_ωB97M-V": {"set_by": "the products' parting", "ΔH_kJ_per_mol": 397, "log10_of_the_prefactor_of_exp(−ΔH/RT)_per_s": 17.5}}, "300 °C": {"log10_of_the_rate_per_s": {"ωB97M-V": -18.5, "PBE0-D3(BJ)": -16.2, "r²SCAN-D4": -16.5, "ωB97M(2)": -17.6, "CCSD(T)": -18.1}, "spread_across_methods_in_powers_of_ten": 2.3, "in_ωB97M-V": {"set_by": "the products' parting", "ΔH_kJ_per_mol": 395, "log10_of_the_prefactor_of_exp(−ΔH/RT)_per_s": 17.5}}, "400 °C": {"log10_of_the_rate_per_s": {"ωB97M-V": -13.1, "PBE0-D3(BJ)": -11.1, "r²SCAN-D4": -11.4, "ωB97M(2)": -12.3, "CCSD(T)": -12.7}, "spread_across_methods_in_powers_of_ten": 1.9, "in_ωB97M-V": {"set_by": "the products' parting", "ΔH_kJ_per_mol": 394, "log10_of_the_prefactor_of_exp(−ΔH/RT)_per_s": 17.5}}}, "species": [{"species": "Ba(OtBu)2", "name": "bis(tert-butoxo)barium", "formula": "C8H18BaO2", "spin": "singlet", "starts_relaxed": {"by the learned potential": 32, "by DFT, until clearly higher": 3}, "in_PBE0-D3(BJ)": {"bonds_to_the_centre": [{"ligand": "OtBu", "count": 2, "distances_Å": {"Ba–O": 2.252}, "bond_order": 0.34, "relaxed_force_constant_N_per_m": 175, "ligand's_intrinsic_charge_e": -0.97}], "angles_degrees": {"O–Ba–O": [116]}, "centre's_charge_e": {"intrinsic": 1.95, "Bader": 1.58}, "dipole_moment_D": 5.6, "highest_filled_level_eV": -6.25, "orbital_gap_eV": 5.1, "zero_point_energy_kJ_per_mol": 651.4, "entropy_at_298_K_J_per_mol_K": 551, "strongest_harmonic_infrared_bands_[cm⁻¹,km/mol]": [[1015, 288], [1232, 292], [1251, 224], [3031, 154], [3117, 447]], "atoms_Å": "Ba 0.000 0.000 0.000; C 2.935 -2.997 1.434; C 1.422 -2.897 1.627; C 1.116 -2.578 3.091; C 0.772 -4.227 1.246; O 0.919 -1.887 0.815; H 3.376 -3.786 2.049; H 3.407 -2.049 1.701; H 3.162 -3.209 0.386; H 1.496 -3.348 3.768; H 0.036 -2.497 3.235; H 1.568 -1.623 3.366; H -0.310 -4.161 1.377; H 1.144 -5.054 1.856; H 0.976 -4.452 0.197; C 0.233 2.213 3.608; C -0.980 2.220 2.678; C -2.163 1.555 3.383; C -1.343 3.661 2.321; O -0.680 1.518 1.517; H 0.042 2.755 4.538; H 0.502 1.184 3.858; H 1.086 2.678 3.108; H -3.031 1.543 2.720; H -2.439 2.078 4.302; H -1.910 0.523 3.637; H -0.505 4.138 1.809; H -2.204 3.671 1.650; H -1.588 4.253 3.207"}}, {"species": "Ba(OtBu)", "name": "(tert-butoxo)barium", "formula": "C4H9BaO", "spin": "doublet", "⟨S²⟩_in_ωB97M-V": 0.75, "starts_relaxed": {"by the learned potential": 24, "by DFT, until clearly higher": 1}, "in_PBE0-D3(BJ)": {"bonds_to_the_centre": [{"ligand": "OtBu", "count": 1, "distances_Å": {"Ba–O": 2.187}, "bond_order": 0.37, "relaxed_force_constant_N_per_m": 225, "ligand's_intrinsic_charge_e": -1.0}], "centre's_charge_e": {"intrinsic": 0.99, "Bader": 0.78}, "centre's_intrinsic_spin_population": 0.98, "dipole_moment_D": 1.41, "highest_filled_level_eV": -3.21, "orbital_gap_eV": 1.78, "zero_point_energy_kJ_per_mol": 326.4, "entropy_at_298_K_J_per_mol_K": 375, "strongest_harmonic_infrared_bands_[cm⁻¹,km/mol]": [[1015, 209], [1232, 265], [1379, 53], [3039, 64], [3123, 178]], "atoms_Å": "Ba 0.000 0.000 0.000; C 1.376 -3.138 2.654; C 0.987 -1.703 2.999; C -0.182 -1.705 3.980; C 2.180 -0.978 3.616; O 0.602 -1.038 1.828; H 0.529 -3.655 2.198; H 2.203 -3.139 1.940; H 1.685 -3.696 3.541; H -0.472 -0.680 4.217; H -1.041 -2.211 3.536; H 0.075 -2.216 4.911; H 3.013 -0.961 2.910; H 2.515 -1.464 4.535; H 1.909 0.054 3.850"}}, {"species": "OtBu", "name": "tert-butoxyl radical", "formula": "C4H9O", "smiles": "CC(C)(C)[O]", "spin": "doublet", "⟨S²⟩_in_ωB97M-V": 0.754}], "run_times": ["search over shapes, conformers and spins, with the learned potential OrbMol-v2, 3 runs (14 to 29 atoms): 17 to 131 s each on 4 vCPUs (AMD EPYC, Intel Xeon).", "PBE0-D3(BJ) relaxations and vibrations, in the DFT code (29 atoms): 506 s on 16 vCPUs (AMD EPYC).", "single points in four functionals, with PBE0's charges and bond orders, in the DFT code (29 atoms): 183 s on 16 vCPUs (AMD EPYC).", "PBE0-D3(BJ) relaxations and vibrations, in the DFT code (15 atoms): 293 s on 8 vCPUs (AMD EPYC).", "single points in four functionals, with PBE0's charges and bond orders, in the DFT code (15 atoms): 274 s on 8 vCPUs (AMD EPYC).", "PBE0-D3(BJ) relaxations and vibrations, in the DFT code (14 atoms): 50 s on 4 vCPUs (AMD EPYC).", "single points in four functionals, with PBE0's charges and bond orders, in the DFT code (14 atoms): 85 s on 4 vCPUs (AMD EPYC).", "PBE0 single points without and with spin–orbit coupling, in the DFT code (29 atoms): 25 s on 8 vCPUs (Intel Xeon).", "CCSD(T) in a triple-zeta basis, and MP2 in a quadruple-zeta one, in the DFT code (29 atoms): 63 s on one H200.", "PBE0 single points without and with spin–orbit coupling, in the DFT code, 2 runs (14 to 15 atoms): 50 to 115 s each on 4 vCPUs (AMD EPYC).", "CCSD(T) in a triple-zeta basis, and MP2 in a quadruple-zeta one, in the DFT code, in which at least one calculation stopped for want of memory (15 atoms): 224 s on 16 vCPUs (AMD EPYC).", "CCSD(T) in a triple-zeta basis, and MP2 in a quadruple-zeta one, in the DFT code (15 atoms): 741 s on 32 vCPUs (AMD EPYC).", "CCSD(T) in a triple-zeta basis, and MP2 in a quadruple-zeta one, in the DFT code (14 atoms): 158 s on 16 vCPUs (AMD EPYC).", "PBE0-D3(BJ) single points of the two unrelaxed fragments, in the DFT code (15 atoms): 38 s on 8 vCPUs (Intel Xeon)."]}